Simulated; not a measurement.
{"formula": "TmPO4", "space_group": "I4_1/amd", "property": "the optical frequencies, with the atoms that move in each", "method": {"name": "lattice dynamics at Γ, starting from the crystal as relaxed in vdW-DF3-opt2", "program": "VASP 6.6.1", "run_in": "vdW-DF3-opt2", "as_run": ["VASP calculated the vibrations at Γ from displacements in vdW-DF3-opt2, for the relaxed crystal."], "in_general": "The harmonic frequencies at the zone centre of the primitive cell are calculated in the ground state's own method and magnetic order, for a metal or an insulator. They leave out the longitudinal shift, anharmonicity and the rest of the zone, so they can't show that a crystal is stable. Against 15 or more crystals' measurements, r²SCAN's and HSE06's highest frequency was typically 2 or 3% off, more if soft. Our DFT code gives the force constants, or VASP the forces on displaced atoms, from which our own scripts take them. The scripts impose the crystal's symmetry and the acoustic sum rule, and find the modes.", "caveats": ["Our PAW files hold the 4f electrons of Tm in the core, as those of a trivalent ion, so its 4f moments and levels are left out unless a method treats that shell by name."]}, "notes": ["VASP calculated the vibrations at Γ from displacements in vdW-DF3-opt2, for the relaxed crystal."], "structure": {"origin_choice": 2, "cell": {"a": 6.812, "c": 5.975}, "sites": [["Tm", "4a", 0, 0.75, 0.125], ["P", "4b", 0, 0.25, 0.375], ["O", "16h", 0, 0.0729, 0.2121]], "relaxed_in": "vdW-DF3-opt2", "starting_structure": "a measured one from the Crystallography Open Database"}, "values": {"lowest_optical_vibration_at_Γ_in_cm⁻¹": 107, "highest_vibration_at_Γ_without_the_longitudinal_shift_in_cm⁻¹": 1038}, "notes_on_the_results": {"notes": ["Optical vibrations at Γ in cm⁻¹, each with the element that has the largest share of its kinetic energy: 107 (100% O), 131 (×2, 77% Tm), 140 (95% Tm), 181 (×2, 77% O), 203 (×2, 50% O), 231 (100% O), 263 (55% O), 304 (×2, 71% O), 308 (100% O), 311 (66% O), 338 (×2, 96% O), 400 (100% O), 470 (100% O), 491 (×2, 71% O), 543 (100% O), 552 (×2, 78% O), 614 (65% O), 637 (70% O), 959 (100% O), 964 (×2, 60% O), 974 (100% O), 995 (×2, 60% O), 1035 (56% O), 1038 (61% O). In a polar crystal these are the transverse frequencies.", "Each element's frequency in cm⁻¹, if one of its atoms moved in every primitive cell, all in step, with the other atoms held, as a root mean square over sites and directions: Tm 153, P 714 and O 583. The root mean square of all the frequencies at Γ, with the three acoustic ones as zero, is 561 cm⁻¹."]}, "run_times": {"this_calculation": ["VASP, vdW-DF3-opt2 forces in one displaced cell for Γ phonons, 8 runs (12 atoms, 4×4×4 k-mesh): 46 to 98 s each on 16 vCPUs, summing to 8.5 min."]}}